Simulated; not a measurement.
{"step": "HCHO* → HCO* + H*", "face": "RuAl(110)", "about": "Part of a network of reactions for the thermal atomic layer deposition of RuAl on itself. The slab was cut from the crystal at rev-vdW-DF2's lattice (a = 2.993 Å), and is 6.3 Å thick, with its lowest 50% of atoms held and Al and Ru outermost. In rev-vdW-DF2 its surface energy is 42% above that of the lowest face that was tried, (100), at chemical potentials midway between those of the film's equilibria with its two neighbouring solids. In rev-vdW-DF2's tests of this slab with Cl, CO and an adatom, a finer k-mesh than the energies' moved an energy of adsorption by up to 0.007 eV (0.4%), a wider cell (where the site was the same) by 0.01 eV (0.6%), and more held layers by 0.05 eV (2.7%), where the percentages are of those energies' mean size. The clean slab has no moment in rev-vdW-DF2, but r²SCAN+rVV10 has a magnetic state that is 1 meV an atom lower, which isn't used.", "method": "Plane-wave PAW DFT in our DFT code. rev-vdW-DF2 made the structures and vibrations, from starts that learned potentials proposed, and r²SCAN+rVV10, optB88-vdW and RPBE are single points on those structures. optB88-vdW is close kin to rev-vdW-DF2, so their agreement shows little, and RPBE has no dispersion, so it binds large fragments too weakly. A star marks what is adsorbed. Each fragment is alone in its cell on a clean face, where a film that grows is crowded and rough. Energies are electronic, with no zero-point energy unless they say so. The slab is Al32Ru32, with its lowest 32 atoms held, in a cell of 1.01 nm² by 22.5 Å, with a dipole correction. Its k-mesh is 2×2 shifted for structures and 3×3 for energies, which are extrapolated from a Gaussian smearing of 0.2 eV. Each energy had a search for lower electronic states. rev-vdW-DF2's also tested for a magnet, and the other methods have spin only where it found one. Wavenumbers are with the slab held still, so by the reduced mass the stretch of a bond to one of its atoms is too low, by up to about half where that atom is much the lighter. Reactants and products are each at their lowest found, and apart, from runs that aren't among those timed here. Free molecules and solids were relaxed in rev-vdW-DF2 too, in cells and meshes of their own, and each method has one cutoff for them and the slab. Atoms count as bonded within 1.22 times the sum of their covalent radii plus 0.1 Å, and hollows of different stacking aren't told apart.", "search": "The learned potential PET-MAD began 18 scans and 40 guesses with the bonds half made, and refined the lowest, which it also tried at 24 other places. Another learned potential climbed from 32 copies of the lowest tops. DFT tried 1 of the lowest paths, and a lower one may exist. Moves between sites and conformers are taken to be faster than the step. One calculator jumped between all these structures, which is the likely cause of any warning on its trajectory's energy.", "known_errors": ["Against 15 barriers of small molecules on Ru, Rh, Ir and NiAl, derived from measurements (three are those of functionals that match molecular beams, one of them RPBE), the mean absolute error was 0.41 eV (46% of the mean size) in rev-vdW-DF2, 0.50 (55%) in r²SCAN+rVV10, 0.35 (39%) in optB88-vdW and 0.16 (18%) in RPBE. On average rev-vdW-DF2 put the 7 from the gas 0.56 eV (77%) too low, the 5 splittings on the surface 0.29 eV (31%) too low and the 3 recombinations 0.28 eV (22%) too high. In rev-vdW-DF2, 29 differences between them of over 0.2 eV (0.87 on average) were 58% off, and 86% had the right sign. So rev-vdW-DF2 missed our pass mark (0.2 eV and 25%, with differences under 50% off and 85% right in sign). RPBE met it. Trends between faces are barely tested. No measured case had a halogen, a precursor or a large ligand, or was on Mo or a silicide.", "A random 162 steps were searched again on PET-MAD alone, about three times as hard and from another seed. In rev-vdW-DF2 its top was over 0.1 eV lower (about 14% of a typical barrier) in 24, and that much higher in 11. Only 10 of the lower ones were converged saddles that lead to the products, and those were at most 0.5 eV lower.", "As a test of the program alone, VASP made r²SCAN+rVV10 single points on the same structures for 1099 steps of smaller fragments without spin. Its barriers differed from our DFT code's by a mean 0.004 eV (0.6% of their mean size), and by at most 0.03."], "outcome": "The top is a saddle that was converged on DFT's forces, with a negative curvature along its mode. DFT relaxations from its two sides gave the structures before and after it. Those could stop at 0.05 eV/Å, so either may be a shelf and no true minimum.", "top_above_the_reactants_eV": {"rev-vdW-DF2": 0.03, "r²SCAN+rVV10": 0.02, "optB88-vdW": 0.05, "RPBE": 0.03, "range": "0.03 eV, of values near zero (0.03 eV without RPBE)"}, "top_above_the_free_molecule_eV": {"rev-vdW-DF2": -1.7, "r²SCAN+rVV10": -1.97, "optB88-vdW": -1.59, "RPBE": -0.87, "range": "1.10 eV, 72% of their mean size (0.38 eV without RPBE)", "signs": "agree"}, "reaction_energy_eV": {"rev-vdW-DF2": -0.55, "r²SCAN+rVV10": -0.65, "optB88-vdW": -0.54, "RPBE": -0.54, "range": "0.11 eV, 19% of their mean size (0.11 eV without RPBE)", "signs": "agree"}, "rates": {"about": "By transition-state theory, at kT/h over the highest in free energy of the top and the two sides, with no tunnelling, diffusion or count of equivalent paths. Where two fragments meet, a constant is per site, and is to be multiplied by both coverages. The adsorbate's atoms vibrate harmonically on a rigid slab, with imaginary modes and those under 50 cm⁻¹ raised to that, which understates the entropy of what is loosely bound.", "°C": [200, 300, 400], "forward": "In every method its free energy only falls, so it's at the theory's ceiling of kT/h, about 1e13 per s.", "backward": {"rev-vdW-DF2_zero_point_change_to_the_top_eV": 0.01, "rev-vdW-DF2_prefactor_over_the_top_at_300_°C_per_s": "7.3e+12", "log10_rate_constant_per_s": {"rev-vdW-DF2": [6.2, 7.4, 8.3], "r²SCAN+rVV10": [5.1, 6.5, 7.5], "optB88-vdW": [6.4, 7.6, 8.4], "RPBE": [6.3, 7.5, 8.4], "range": [1.3, 1.1, 0.9], "range_without_RPBE": [1.3, 1.1, 0.9]}}, "from_the_gas": {"about": "Of an ideal gas that is trapped at every collision, and then either leaves or takes this step, on 15 sites a nm².", "collisions_per_site_and_s_at_10_Pa": [15000.0, 13000.0, 12000.0], "log10_chance_per_collision": {"rev-vdW-DF2": [0.0, 0.0, 0.0], "r²SCAN+rVV10": [0.0, 0.0, 0.0], "optB88-vdW": [0.0, 0.0, 0.0], "RPBE": [0.0, 0.0, 0.0], "range": [0.0, 0.0, 0.0], "range_without_RPBE": [0.0, 0.0, 0.0]}}}, "in_rev-vdW-DF2": {"apart": {"HCHO*": "C to 2 Ru; H to 1 Ru; O to 1 Al and 1 Ru", "HCO*": "C to 1 Al and 2 Ru; O to 1 Al and 1 Ru", "H*": "H to 2 Ru"}, "along_the_path": {"before": {"eV_against_the_top_on_the_structures_mesh": -0.03, "parting_C1–H2_Å": 1.23, "bonded": "C to 2 Ru; H to 1 Ru; O to 1 Al and 1 Ru"}, "top": {"eV_against_the_top_on_the_structures_mesh": 0.0, "parting_C1–H2_Å": 1.44, "bonded": "C to 2 Ru; H to 1 Ru; O to 1 Al and 1 Ru"}, "after": {"eV_against_the_top_on_the_structures_mesh": -0.6, "parting_C1–H2_Å": 2.9, "bonded": "C to 2 Ru; H to 2 Ru; O to 1 Al and 1 Ru"}}, "at_the_top": {"bonds_to_the_slab_Å": {"C1–Ru(s)": [2.08, 2.14], "H2–Ru(s)": [1.69], "O4–Al(s)": [1.9], "O4–Ru(s)": [2.28]}, "own_bonds_Å": {"C1–H3": 1.1, "C1–O4": 1.37}, "bader_charge_e": -0.91, "bader_charges_e": {"C1": 0.27, "H2": -0.04, "H3": 0.07, "O4": -1.21}, "work_function_eV": {"clean": 4.91, "with_it": 4.8}, "d_band_centre_of_the_bonded_atoms_when_clean_eV": -0.83, "largest_move_of_a_slab_atom_Å": 0.19, "wavenumbers_cm-1": "607i 228 241 328 390 585 646 943 1061 1237 1777 2969", "structure_Å": "C1 0.00 0.00 1.59; H2 0.99 1.04 1.69; H3 -0.59 0.21 2.50; O4 0.59 -1.23 1.63; Ru(s) 0.58 1.29 0.07; Ru(s) -1.06 -1.06 0.07; Al(s) 1.67 -1.27 0.06"}}, "notes": ["No barrier was sought between the gas and its adsorbed state."], "run_times": ["a search for a fragment's poses with the learned potential PET-MAD (68 atoms): 111 s on 16 vCPUs (AMD EPYC).", "a search for a step's saddles with the learned potential PET-MAD (68 atoms): 845 s on 16 vCPUs (Intel Xeon).", "rev-vdW-DF2 search for a saddle and its ends in our DFT code, with the learned potential PET-MAD choosing the steps (68 atoms): 345 s on 16 vCPUs (Intel Xeon).", "rev-vdW-DF2 relaxation of a slab in our DFT code (64 atoms): 22 s on 16 vCPUs (AMD EPYC).", "rev-vdW-DF2 single point on a slab in our DFT code, with a search for lower electronic states, 3 runs (64 to 68 atoms): 40 to 566 s each on 16 vCPUs (Intel Xeon).", "r²SCAN+rVV10 single point on a slab in our DFT code, with a search for lower electronic states, 2 runs (64 to 68 atoms): 60 to 94 s each on 16 vCPUs (AMD EPYC).", "optB88-vdW single point on a slab in our DFT code, with a search for lower electronic states, 2 runs (64 to 68 atoms): 61 to 108 s each on 16 vCPUs (Intel Xeon).", "RPBE single point on a slab in our DFT code, with a search for lower electronic states, 2 runs (64 to 68 atoms): 22 to 28 s each on 16 vCPUs (AMD EPYC, Intel Xeon).", "searches for saddles and their ends with a learned potential, and not DFT (68 atoms): 23 s on one shared H100.", "rev-vdW-DF2 force constants of an adsorbate by finite differences in our DFT code (68 atoms): 363 s on 16 vCPUs (Intel Xeon)."]}